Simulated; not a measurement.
{"property": "hyperfine couplings of a paramagnetic defect, as ESR and ENDOR would see them", "host": "4H-SiC", "formula": "SiC", "defect": "Mo on a site of Si", "symbol": "Mo_Si", "charge": 0, "spin_S": "1", "lies_on": "the quasi-cubic site of Si", "method": "Every coupling is calculated by DFT, and not measured, in the plane-wave PAW program VASP 6.6.1 (a patched build), with the tensors as in Szász, Hornos, Marsman and Gali (Phys. Rev. B 88, 075202). Each is under its method's name: the screened hybrid HSE06; DD-PBE0, an unscreened hybrid with a share of 1/ε∞ = 0.151 of exact exchange (with ε∞ from r²SCAN in our DFT code); the meta-GGA r²SCAN; or the GGA PBEsol. With less exact exchange a trapped carrier tends to spread further. The cell has 160 sites, on r²SCAN's lattice from our DFT code, with the Γ point alone, a cutoff of 400 eV and the PAW files C, Mo_sv_GW and Si_GW. The starting structure and the spin came from an earlier search over sites, shapes and spins, in r²SCAN and HSE06 in our DFT code. HSE06 relaxed it at that spin, aiming at forces under 0.05 eV/Å. Each method was then made self-consistent at that one structure and spin, from HSE06's orbitals. To show the one k-point's error, which is probably smaller in the hybrids, PBEsol was also run on a 2×2×2 Monkhorst–Pack mesh. The contact term includes VASP's perturbative term for the core's polarisation at C and Mo, which VASP finds with a GGA's potential in every method. It leaves out the frozen core's polarisation at Si. No zero-field splitting is given, since this method can't give one for spins on heavier atoms or on separate anions. The calculation is scalar-relativistic, with no spin–orbit coupling, and so has no g shift and no orbital term. It has no vibrations either. Nuclear spins, moments and abundances are from EasySpin's table, after Stone (IAEA INDC(NDS)-0658 and 0650).", "lab_check": "For transition-metal guests' own nuclei, the method missed its check against 28 measured couplings: HSE06's median error in a coupling's size was 39%, with 8 within 30%. DD-PBE0's was 39%, r²SCAN's 51% and PBEsol's 48%. Even the 16 d³ and d⁵ ions of V to Fe, which have little orbital moment, were all too small in size in HSE06, by 30 to 57%. The 5 d⁷ and d⁸ ions of Co, Ni and Cu, whose orbital term is left out, were all too large, by 15 to 216%. For nuclei other than transition-metal guests' own, the method passed its check against 73 measured couplings of 45 centres: HSE06's median error in a coupling's size was 7%, with 65 within 30%. DD-PBE0's was 7%, r²SCAN's 10% and PBEsol's 19%. HSE06's median error in 16 measured quadrupole couplings' sizes was 8%, and 58 of 71 centres had the point group of their source's model. Signs weren't checked, and many of the measured values were read from abstracts or from others' tables. Another 8 measured centres have no finished calculation.", "known_error": "In tests in HSE06 on a few centres, the largest coupling of the atom with the most spin changed by up to 7% in a cell twice as large (5 centres, in SiC, AlN, Si₃N₄ and HfO₂), by up to 3% with a higher cutoff and finer grids (9 centres), and by under 1% when relaxed further (10). In the first two of those tests, weaker couplings changed by up to 11% and 6%. All of those were at the Γ point. For five more centres in smaller cells of InGaZnO₄, In₂O₃ and ZnO, three of them at a mean-value point, the higher cutoff and finer grids changed none by over 4%. In narrower gaps the spin reaches further, and the errors are larger: for Se⁺ in Si, in PBEsol, 512 sites on a mesh changed the nearest Si's coupling by about 20%, and a weaker one by over a factor of two. Each PAW file was tested on a few small radicals or free ions, against all-electron X2C in PySCF in the same functional, with the coupling's operator by our own code. Each isotope below has VASP's error in a for the worst test with s-like spin, and for the worst with pure p or d spin, whose a comes from polarisation alone, where there was such a test. Those errors are percentages of the all-electron HSE06 value, and a positive one lies on the side away from zero. With p or d spin, much of r²SCAN's and PBEsol's difference from HSE06 in a is this error in the core's treatment, so b and the atoms' spins compare the functionals more fairly. The field gradients weren't tested in that way. Quadrupole couplings of B, Zn, Ga, Ge and In may be somewhat off. Searching 47 defects again, with three times the random moves, found a state that was over 0.1 eV lower at 5 of their 154 stable charges (3%), all in oxides.", "definitions": "Couplings are for H = S·A·I, with the state's whole spin S, and include the sign of the isotope's magnetic moment. The isotropic part a is the contact term. The axial part b is half of the dipolar principal value of largest size, so an axial tensor has a + 2b along its axis and a − b across it. At g = 2, 28.0 MHz splits a line by 1 mT. Vzz is the electric field gradient's principal value of largest size, and η is |Vxx − Vyy|/|Vzz|. In the methods other than HSE06, b and Vzz are from the principal values whose axes lie nearest to HSE06's. An atom's spin is the net spin, in electrons, of all the space that is nearer to it than to any other atom, so a vacancy's is shared among its neighbours. The parts by angular momentum are those within its PAW sphere, which misses much of a diffuse orbital and can take in some of a neighbour's. Places are in Å from the defect's middle. They and the axes are in the Cartesian frame of the primitive cell below. A small v is a vacancy.", "notes": ["Spin lies in the d shell of Mo. Except in high-spin d⁵ and octahedral d³, the missing orbital term can change its couplings by up to a factor of three, or even their sign."], "structure_in_HSE06": {"in_words": "One Mo lies on a 4-fold site of Si, with 4 C at 2.02 to 2.07 Å.", "atoms_as_element_x_y_z_spin": ["Mo 0.00 0.00 0.00 1.57", "C 0.00 -1.94 -0.58 0.03", "C -1.68 0.97 -0.58 0.03", "C 1.68 0.97 -0.58 0.03", "C 0.00 0.00 2.07 0.04"]}, "spin_on_all_atoms_by_element": {"HSE06": {"C": 0.19, "Mo": 1.57, "Si": 0.24}, "DD-PBE0": {"C": 0.22, "Mo": 1.52, "Si": 0.26}, "r²SCAN": {"C": 0.22, "Mo": 1.52, "Si": 0.27}, "PBEsol": {"C": 0.29, "Mo": 1.4, "Si": 0.31}, "PBEsol on the mesh": {"C": 0.3, "Mo": 1.4, "Si": 0.3}}, "isotopes": {"⁹⁵Mo": {"I": "5/2", "γ/2π_MHz/T": -2.788, "Q_barn": -0.022, "natural_abundance_percent": 15.92, "tests_on_radicals": {"with pure d spin": {"all_electron_a_in_HSE06_MHz": 182, "VASP's_error_percent": {"HSE06": -7, "r²SCAN": -14, "PBEsol": -7}}}}, "²⁹Si": {"I": "1/2", "γ/2π_MHz/T": -8.465, "natural_abundance_percent": 4.6832, "tests_on_radicals": {"with s-like spin": {"all_electron_a_in_HSE06_MHz": -416, "VASP's_error_percent": {"HSE06": 1, "r²SCAN": -5, "PBEsol": 2}}, "with pure p spin": {"all_electron_a_in_HSE06_MHz": -145, "VASP's_error_percent": {"HSE06": 3, "r²SCAN": -15, "PBEsol": 8}}, "VASP's_error_in_b_in_HSE06_percent": -1}}, "¹³C": {"I": "1/2", "γ/2π_MHz/T": 10.708, "natural_abundance_percent": 1.07, "tests_on_radicals": {"with s-like spin": {"all_electron_a_in_HSE06_MHz": 288, "VASP's_error_percent": {"HSE06": 1, "r²SCAN": 9, "PBEsol": 5}}, "with pure p spin": {"all_electron_a_in_HSE06_MHz": 83.2, "VASP's_error_percent": {"HSE06": 5, "r²SCAN": 40, "PBEsol": 19}}, "VASP's_error_in_b_in_HSE06_percent": 3}}}, "about_the_shells": "No symmetry was imposed on the runs. The approximate point group has those of the crystal's operations that keep the nearby atoms within 0.07 Å (0.2 Å in a flexible network, if its bonds match), and the main spins and their couplings within 15%, in HSE06 or on a mesh if one was run. Spins and tensors are averaged over it, since the supercell and its k-point often have less symmetry than the defect. Where they split like nuclei by more than that, the group found is too low. A shell is the nuclei of one element that lie about as far from the defect's middle and whose principal values match within about 5% of the largest, by symmetry or by chance. Its values are their mean, and its place, neighbours and axis are those of one of them. Only the defect's own atoms, those with the most spin and the most strongly coupled are given, and none that lies nearly as close to the defect's image in the next cell. The values are for one frozen structure, whose spin can be gathered on fewer atoms than ESR finds. A real centre that hops or tunnels between like distortions shows their average, and one on another of the host's sites may differ.", "approximate_point_group": "C3v", "shells": [{"nucleus": "⁹⁵Mo", "count": 1, "role": "the defect's own and the one with the most spin in HSE06", "place_Å": "0.00 0.00 0.00", "neighbours": "4 C at 2.02 to 2.07 Å", "spin_on_each_atom": {"HSE06": 1.571, "DD-PBE0": 1.524, "r²SCAN": 1.516, "PBEsol": 1.399, "PBEsol on the mesh": 1.404}, "spin_in_its_sphere_in_HSE06": {"s": 0.009, "p": -0.007, "d": 1.365}, "isotropic_a_MHz": {"HSE06": 57.4, "DD-PBE0": 53.8, "r²SCAN": 49.6}, "core's_part_of_a_in_HSE06_MHz": 15.0, "axial_b_MHz": {"HSE06": -3.8, "DD-PBE0": -3.72, "r²SCAN": -3.35, "PBEsol": -3.52, "PBEsol on the mesh": -3.7}, "principal_values_in_HSE06_MHz": [61.2, 61.2, 49.8], "axis_of_b_in_HSE06": "0.00 0.00 1.00", "quadrupole_coupling_eQVzz/h_MHz": {"HSE06": -0.82, "DD-PBE0": -0.89, "r²SCAN": -0.95, "PBEsol": -1.08, "PBEsol on the mesh": -1.02}, "η_in_HSE06": 0.0}, {"nucleus": "²⁹Si", "count": 3, "place_Å": "0.00 -1.82 -2.44", "from_the_nearest_atom_with_the_most_spin_Å": 3.04, "neighbours": "4 C at 1.87 to 1.90 Å", "spin_on_each_atom": {"HSE06": 0.017, "DD-PBE0": 0.018, "r²SCAN": 0.018, "PBEsol": 0.021, "PBEsol on the mesh": 0.021}, "spin_in_its_sphere_in_HSE06": {"s": 0.006, "p": 0.007, "d": 0.001}, "isotropic_a_MHz": {"HSE06": -28.0, "DD-PBE0": -29.1, "r²SCAN": -30.4, "PBEsol": -32.0, "PBEsol on the mesh": -31.5}, "axial_b_MHz": {"HSE06": -1.51, "DD-PBE0": -1.5, "r²SCAN": -1.49, "PBEsol": -1.44, "PBEsol on the mesh": -1.51}, "principal_values_in_HSE06_MHz": [-31.0, -26.7, -26.2], "axis_of_b_in_HSE06": "0.00 0.09 1.00"}, {"nucleus": "²⁹Si", "count": 9, "place_Å": "-1.56 -2.70 0.10", "from_the_nearest_atom_with_the_most_spin_Å": 3.12, "neighbours": "4 C at 1.86 to 1.89 Å", "spin_on_each_atom": {"HSE06": 0.018, "DD-PBE0": 0.019, "r²SCAN": 0.019, "PBEsol": 0.021, "PBEsol on the mesh": 0.021}, "spin_in_its_sphere_in_HSE06": {"s": 0.005, "p": 0.008}, "isotropic_a_MHz": {"HSE06": -23.5, "DD-PBE0": -24.5, "r²SCAN": -26.1, "PBEsol": -27.0, "PBEsol on the mesh": -25.2}, "axial_b_MHz": {"HSE06": -1.49, "DD-PBE0": -1.51, "r²SCAN": -1.53, "PBEsol": -1.54, "PBEsol on the mesh": -1.55}, "principal_values_in_HSE06_MHz": [-26.5, -22.1, -22.0], "axis_of_b_in_HSE06": "0.83 0.47 -0.29"}, {"nucleus": "¹³C", "count": 1, "place_Å": "0.00 0.00 2.07", "from_the_nearest_atom_with_the_most_spin_Å": 2.07, "neighbours": "3 Si at 1.87 Å and 1 Mo at 2.07 Å", "spin_on_each_atom": {"HSE06": 0.037, "DD-PBE0": 0.041, "r²SCAN": 0.042, "PBEsol": 0.052, "PBEsol on the mesh": 0.053}, "spin_in_its_sphere_in_HSE06": {"s": -0.004, "p": -0.011}, "isotropic_a_MHz": {"HSE06": -14.3, "DD-PBE0": -13.4, "r²SCAN": -9.93, "PBEsol": -11.3, "PBEsol on the mesh": -11.6}, "core's_part_of_a_in_HSE06_MHz": 0.82, "axial_b_MHz": {"HSE06": -0.3, "DD-PBE0": -0.28, "r²SCAN": -0.18, "PBEsol": -0.23, "PBEsol on the mesh": -0.25}, "principal_values_in_HSE06_MHz": [-14.9, -14.0, -14.0], "axis_of_b_in_HSE06": "0.00 0.00 1.00"}, {"nucleus": "¹³C", "count": 3, "place_Å": "0.00 -1.94 -0.58", "from_the_nearest_atom_with_the_most_spin_Å": 2.02, "neighbours": "3 Si at 1.86 to 1.87 Å and 1 Mo at 2.02 Å", "spin_on_each_atom": {"HSE06": 0.032, "DD-PBE0": 0.037, "r²SCAN": 0.037, "PBEsol": 0.049, "PBEsol on the mesh": 0.049}, "spin_in_its_sphere_in_HSE06": {"s": -0.004, "p": -0.013}, "isotropic_a_MHz": {"HSE06": -12.5, "DD-PBE0": -11.5, "r²SCAN": -8.82, "PBEsol": -9.53, "PBEsol on the mesh": -9.56}, "core's_part_of_a_in_HSE06_MHz": 1.08, "axial_b_MHz": {"HSE06": 0.64, "DD-PBE0": 0.61, "r²SCAN": 0.57, "PBEsol": 0.58, "PBEsol on the mesh": 0.63}, "principal_values_in_HSE06_MHz": [-13.5, -12.7, -11.2], "axis_of_b_in_HSE06": "0.00 -0.30 0.95"}, {"nucleus": "¹³C", "count": 6, "place_Å": "-1.55 -2.67 -3.06", "from_the_nearest_atom_with_the_most_spin_Å": 4.35, "neighbours": "4 Si at 1.88 to 1.89 Å", "spin_on_each_atom": {"HSE06": 0.003, "DD-PBE0": 0.004, "r²SCAN": 0.004, "PBEsol": 0.004, "PBEsol on the mesh": 0.004}, "spin_in_its_sphere_in_HSE06": {"p": 0.001}, "isotropic_a_MHz": {"HSE06": 1.43, "DD-PBE0": 1.55, "r²SCAN": 1.72, "PBEsol": 1.92, "PBEsol on the mesh": 1.72}, "core's_part_of_a_in_HSE06_MHz": -0.1, "axial_b_MHz": {"HSE06": 0.31, "DD-PBE0": 0.32, "r²SCAN": 0.32, "PBEsol": 0.33, "PBEsol on the mesh": 0.33}, "principal_values_in_HSE06_MHz": [2.05, 1.16, 1.07], "axis_of_b_in_HSE06": "0.53 0.47 0.71"}, {"nucleus": "¹³C", "count": 3, "place_Å": "0.00 1.79 4.52", "from_the_nearest_atom_with_the_most_spin_Å": 4.86, "neighbours": "4 Si at 1.88 to 1.89 Å", "spin_on_each_atom": {"HSE06": 0.004, "DD-PBE0": 0.004, "r²SCAN": 0.004, "PBEsol": 0.005, "PBEsol on the mesh": 0.006}, "spin_in_its_sphere_in_HSE06": {"p": 0.002}, "isotropic_a_MHz": {"HSE06": 1.42, "DD-PBE0": 1.54, "r²SCAN": 1.76, "PBEsol": 1.76, "PBEsol on the mesh": 1.86}, "core's_part_of_a_in_HSE06_MHz": -0.14, "axial_b_MHz": {"HSE06": 0.32, "DD-PBE0": 0.33, "r²SCAN": 0.35, "PBEsol": 0.36, "PBEsol on the mesh": 0.38}, "principal_values_in_HSE06_MHz": [2.05, 1.11, 1.08], "axis_of_b_in_HSE06": "0.00 0.39 0.92"}, {"nucleus": "¹³C", "count": 6, "place_Å": "-4.65 0.89 -0.53", "from_the_nearest_atom_with_the_most_spin_Å": 4.76, "neighbours": "4 Si at 1.87 to 1.90 Å", "spin_on_each_atom": {"HSE06": 0.001, "DD-PBE0": 0.002, "r²SCAN": 0.002, "PBEsol": 0.003, "PBEsol on the mesh": 0.004}, "isotropic_a_MHz": {"HSE06": 1.24, "DD-PBE0": 1.43, "r²SCAN": 1.53, "PBEsol": 1.9, "PBEsol on the mesh": 1.5}, "core's_part_of_a_in_HSE06_MHz": 0.04, "axial_b_MHz": {"HSE06": 0.17, "DD-PBE0": 0.18, "r²SCAN": 0.19, "PBEsol": 0.2, "PBEsol on the mesh": 0.27}, "principal_values_in_HSE06_MHz": [1.59, 1.07, 1.06], "axis_of_b_in_HSE06": "0.97 -0.13 0.20"}], "agreement_between_methods": {"about": "Each is against HSE06. The overlap is 1 − Σ|s − s′|/Σ(|s| + |s′|) over all atoms, and is 1 where their spins are the same. The counts and the mean are over the shells above that have a principal value of 5 MHz or more in HSE06, and the mean is of the changes' sizes, in the principal value whose axis lies nearest to that of HSE06's largest.", "DD-PBE0": {"overlap_of_the_atoms'_spins": 0.98, "shells_with_the_same_sign_of_a": "5 of 5", "same_strongest_shell": true, "mean_change_in_the_largest_principal_value_percent": 6}, "r²SCAN": {"overlap_of_the_atoms'_spins": 0.97, "shells_with_the_same_sign_of_a": "5 of 5", "same_strongest_shell": true, "mean_change_in_the_largest_principal_value_percent": 18}, "PBEsol": {"overlap_of_the_atoms'_spins": 0.91, "shells_with_the_same_sign_of_a": "5 of 5", "same_strongest_shell": true, "mean_change_in_the_largest_principal_value_percent": 21}}, "host_crystal": {"space_group": "P6_3mc", "primitive_cell_Å": ["3.0779 0.0000 0.0000", "-1.5390 2.6655 0.0000", "0.0000 0.0000 10.0772"], "supercell_matrix": [[0, 4, 0], [2, -1, -1], [-5, -2, 0]], "nearest_image_Å": 12.3}, "run_times": ["a rough start in PBEsol or PBEsol+U, an HSE06 relaxation, and the couplings in HSE06 and then in the three other methods, and in PBEsol on a mesh, in VASP (160 atoms): 4,256 s on 16 vCPUs (Intel Xeon)."]}